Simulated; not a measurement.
{"conductor": "Pt2Si (space group I4/mmm)", "space_group": "I4/mmm (139)", "shape": "a free-standing (101) film with both faces ending in Pt that, as cut, lies 0.82 Å above the next layer, of Si", "atoms_in_the_bare_cut's_repeat": "Pt4Si2", "nominal_thickness_nm_at_r²SCAN's_lattice": 0.66, "series": ["The (101) films of Pt2Si (space group I4/mmm) with both faces ending in Pt that, as cut, lies 0.82 Å above the next layer, of Si", "Conductors' bare films of about 0.7 nm in thickness"], "about": "The ballistic conductance counts the channels that are open along the current, with the atoms at rest. It's the most that this perfect periodic structure could pass, with ideal contacts, and isn't a resistivity: a real line conducts far less once it's longer than a mean free path, and roughness can scatter its surface's states most.", "method": "Plane-wave PAW DFT in VASP, in r²SCAN, PBEsol, RPBE and PBEsol+SOC, at 450 eV, with the datasets Si and Pt, about 15 Å of vacuum and no dipole correction. The structure is r²SCAN's, and in PBEsol and RPBE it's scaled evenly to that method's own bulk volume, without being relaxed again. PBEsol+SOC adds spin–orbit coupling to PBEsol's converged potential, without further self-consistency. The self-consistent run, which gives the work function, has a Gaussian smearing of 0.06 eV, and k-points that span 60 Å or more. In its fixed potential we took the bands and their slopes at 417 k-points in r²SCAN, on a mesh that is 2 times as fine near the Fermi level. Our own script then continued each level linearly across its cell of that mesh, found the chemical potential at 300 K, and averaged the number of open channels over the electrons' energies. The bulk's values are calculated likewise, along the same direction. The nominal thickness is that of a layer that holds the conductor's atoms at the bulk's mean volume for an atom. The excess energy is at 0 K, over as much of the bulk crystal as its atoms make. 1 fΩ m² is 10⁻¹⁵ Ω m², and one quantum is 77.5 µS.", "structure_found_by": "It's a flat cut through the crystal. It keeps r²SCAN's bulk lattice along its plane, in the shortest repeat. PBEsol relaxed all its atoms, both as cut and from a shaken start with no symmetry. The shaken one ended no lower, to within 4 meV, so r²SCAN then relaxed the other. Longer repeats and other packings weren't searched, so it needn't be the lowest form, and a real film might reconstruct or break up. r²SCAN's relaxation has 0.1 eV of smearing, and k-points that span 40 Å or more. With those it also tried a start with parallel moments and one with mixed signs. No moment of 0.1 μB stayed that lowers the cell by 3 meV, so the final runs start with no spin.", "tests": "Our sums gave free electrons' exact conductance within 1% in one, two and three dimensions, but they can miscount at a node or a small gap, usually upwards, unless the mesh there is very fine. Several metals' bulk conductances are within about 1% of those that a second code, our DFT code, gave by another method, and CoSi's and CuAl2's within 3%. A finer mesh moved most tested bulks' by at most about 1%. In seven films, of Cu, Ru, Mo, NiAl, MoP, CoSi and NbAs, a cutoff of 600 eV, 5 Å more vacuum, denser k-points or a finer mesh for the bands moved r²SCAN's conductance by at most 1.1%, its excess energy by 0.4% and its work function by 0.03 eV (0.7%). ", "lab_check": "The conductance hasn't been checked against measurements. The work functions missed our check, on 24 clean faces of ten elements, in films of 1.5 nm or more, against Derry, Kern and Worth's recommended values (as arXiv:1902.07811 quotes them). On average r²SCAN's were 0.28 eV (5.9%) off, PBEsol's 0.20 eV (4.2%) and RPBE's 0.41 eV (8.7%), mostly too low, where our mark was 5%. Their changes between faces were 38 to 43% off, against a mark of 35%, though about 89% had the right sign.", "results": {"r²SCAN": {"ballistic_conductance_along": {"[010]": {"in_quanta_of_2e2_over_h_per_nm_of_width": 4.17, "per_area_of_the_cross_section_per_fOhm_m2": 0.491, "the_bulk's_per_fOhm_m2": 0.497, "over_the_bulk's": 0.989, "quanta_with_the_chemical_potential_shifted_by_eV": {"-0.2": 4.04, "-0.1": 4.09, "+0.1": 4.28, "+0.2": 4.83}, "conductivity_over_the_bulk's_if_all_states_had_one_lifetime": 0.931}, "[1-1-1]": {"in_quanta_of_2e2_over_h_per_nm_of_width": 4.18, "per_area_of_the_cross_section_per_fOhm_m2": 0.492, "the_bulk's_per_fOhm_m2": 0.804, "over_the_bulk's": 0.612, "quanta_with_the_chemical_potential_shifted_by_eV": {"-0.2": 4.08, "-0.1": 4.17, "+0.1": 4.27, "+0.2": 4.71}, "conductivity_over_the_bulk's_if_all_states_had_one_lifetime": 0.544}}, "density_of_states_at_the_chemical_potential_per_eV_and_atom_of_the_conductor": 0.201, "the_bulk's_density_of_states": 0.236, "work_function_eV": 4.96, "excess_energy_eV_per_atom": 0.404, "excess_energy_per_nominal_surface_J_m2": 1.38}, "PBEsol": {"lengths_scaled_by": 0.9962, "ballistic_conductance_along": {"[010]": {"in_quanta_of_2e2_over_h_per_nm_of_width": 4.2, "per_area_of_the_cross_section_per_fOhm_m2": 0.497, "the_bulk's_per_fOhm_m2": 0.5, "over_the_bulk's": 0.993, "quanta_with_the_chemical_potential_shifted_by_eV": {"-0.2": 4.07, "-0.1": 4.11, "+0.1": 4.31, "+0.2": 4.88}, "conductivity_over_the_bulk's_if_all_states_had_one_lifetime": 0.92}, "[1-1-1]": {"in_quanta_of_2e2_over_h_per_nm_of_width": 4.21, "per_area_of_the_cross_section_per_fOhm_m2": 0.497, "the_bulk's_per_fOhm_m2": 0.813, "over_the_bulk's": 0.612, "quanta_with_the_chemical_potential_shifted_by_eV": {"-0.2": 4.09, "-0.1": 4.18, "+0.1": 4.29, "+0.2": 4.71}, "conductivity_over_the_bulk's_if_all_states_had_one_lifetime": 0.538}}, "density_of_states_at_the_chemical_potential_per_eV_and_atom_of_the_conductor": 0.215, "the_bulk's_density_of_states": 0.248, "work_function_eV": 5.0, "excess_energy_eV_per_atom": 0.436, "excess_energy_per_nominal_surface_J_m2": 1.5}, "RPBE": {"lengths_scaled_by": 1.0118, "ballistic_conductance_along": {"[010]": {"in_quanta_of_2e2_over_h_per_nm_of_width": 4.15, "per_area_of_the_cross_section_per_fOhm_m2": 0.483, "the_bulk's_per_fOhm_m2": 0.489, "over_the_bulk's": 0.988, "quanta_with_the_chemical_potential_shifted_by_eV": {"-0.2": 4.0, "-0.1": 4.04, "+0.1": 4.36, "+0.2": 4.9}, "conductivity_over_the_bulk's_if_all_states_had_one_lifetime": 0.925}, "[1-1-1]": {"in_quanta_of_2e2_over_h_per_nm_of_width": 4.15, "per_area_of_the_cross_section_per_fOhm_m2": 0.483, "the_bulk's_per_fOhm_m2": 0.784, "over_the_bulk's": 0.616, "quanta_with_the_chemical_potential_shifted_by_eV": {"-0.2": 4.06, "-0.1": 4.16, "+0.1": 4.36, "+0.2": 4.84}, "conductivity_over_the_bulk's_if_all_states_had_one_lifetime": 0.55}}, "density_of_states_at_the_chemical_potential_per_eV_and_atom_of_the_conductor": 0.223, "the_bulk's_density_of_states": 0.258, "work_function_eV": 4.81, "excess_energy_eV_per_atom": 0.306, "excess_energy_per_nominal_surface_J_m2": 1.02}, "PBEsol+SOC": {"lengths_scaled_by": 0.9962, "ballistic_conductance_along": {"[010]": {"in_quanta_of_2e2_over_h_per_nm_of_width": 4.11, "per_area_of_the_cross_section_per_fOhm_m2": 0.486, "the_bulk's_per_fOhm_m2": 0.48, "over_the_bulk's": 1.01, "quanta_with_the_chemical_potential_shifted_by_eV": {"-0.2": 3.94, "-0.1": 4.0, "+0.1": 4.28, "+0.2": 4.58}, "conductivity_over_the_bulk's_if_all_states_had_one_lifetime": 0.86}, "[1-1-1]": {"in_quanta_of_2e2_over_h_per_nm_of_width": 4.07, "per_area_of_the_cross_section_per_fOhm_m2": 0.481, "the_bulk's_per_fOhm_m2": 0.757, "over_the_bulk's": 0.636, "quanta_with_the_chemical_potential_shifted_by_eV": {"-0.2": 3.91, "-0.1": 3.99, "+0.1": 4.12, "+0.2": 4.27}, "conductivity_over_the_bulk's_if_all_states_had_one_lifetime": 0.543}}, "density_of_states_at_the_chemical_potential_per_eV_and_atom_of_the_conductor": 0.255, "the_bulk's_density_of_states": 0.263}}, "agreement_on_the_conductance_per_area": {"[010]": {"range_across_methods_as_percent_of_their_mean": 3, "it_is": "within 3% of the bulk's in at least one method"}, "[1-1-1]": {"range_across_methods_as_percent_of_their_mean": 3, "it_is": "below the bulk's in every method"}}, "inside_the_film": {"about": "In r²SCAN. The shares of the conductance along [010] weigh each state by its projections on the atoms' spheres, which favour d orbitals.", "layers": 6, "spacings_of_the_top_layers_in_the_bulk_and_here_A": [[0.823, 0.541], [0.823, 0.91], [1.645, 1.567]], "percent_of_the_conductance_by_layer_from_the_top": [["Pt", 26.7], ["Si", 4.6], ["Pt", 18.7], ["Pt", 18.7], ["Si", 4.6], ["Pt", 26.7]]}, "structure_in_r²SCAN": {"repeat_A": [[3.9467, 0.0, 0.0], [1.9734, 3.5747, 0.0]], "currents'_directions": {"[010]": [1.0, 0.0, 0.0], "[1-1-1]": [0.483, 0.875, 0.0]}, "atoms_A": [["Pt", 3.947, 4.702, 7.716], ["Si", 3.947, 2.334, 8.256], ["Pt", 5.92, 3.499, 9.167], ["Pt", 3.947, 2.255, 10.733], ["Si", 5.92, 3.42, 11.644], ["Pt", 1.973, 1.051, 12.184]]}, "run_times": ["r²SCAN relaxation of a bulk crystal, in VASP, 2 runs (3 atoms): 96 to 104 s each on 16 vCPUs (AMD EPYC, Intel Xeon).", "r²SCAN bands of a bulk crystal, in VASP (3 atoms): 668 s on 32 vCPUs (AMD EPYC).", "PBEsol relaxation of a bulk crystal, in VASP, 2 runs (3 atoms): 15 to 35 s each on 16 vCPUs (AMD EPYC).", "PBEsol bands of a bulk crystal, in VASP (3 atoms): 210 s on 32 vCPUs (AMD EPYC).", "RPBE relaxation of a bulk crystal, in VASP, 2 runs (3 atoms): 19 to 112 s each on 16 vCPUs (AMD EPYC, Intel Xeon).", "RPBE bands of a bulk crystal, in VASP (3 atoms): 232 s on 32 vCPUs (Intel Xeon).", "PBEsol bands with spin–orbit coupling of a bulk crystal, in VASP (3 atoms): 2,504 s on 32 vCPUs (AMD EPYC).", "PBEsol relaxation of a film, in VASP, 2 runs (6 atoms): 175 to 179 s each on 16 vCPUs (AMD EPYC, Intel Xeon).", "r²SCAN relaxation of a film, in VASP (6 atoms): 201 s on 16 vCPUs (AMD EPYC).", "r²SCAN single point of a film, in VASP, 2 runs (6 atoms): 208 to 312 s each on 16 vCPUs (AMD EPYC, Intel Xeon).", "r²SCAN bands of a film, in VASP (6 atoms): 915 s on 16 vCPUs (Intel Xeon).", "r²SCAN single point of a bulk crystal, in VASP (3 atoms): 372 s on 16 vCPUs (Intel Xeon).", "PBEsol bands of a film, in VASP (6 atoms): 616 s on 16 vCPUs (AMD EPYC).", "PBEsol single point of a bulk crystal, in VASP (3 atoms): 103 s on 16 vCPUs (AMD EPYC).", "RPBE bands of a film, in VASP (6 atoms): 547 s on 16 vCPUs (Intel Xeon).", "RPBE single point of a bulk crystal, in VASP (3 atoms): 187 s on 16 vCPUs (AMD EPYC).", "PBEsol bands with spin–orbit coupling of a film, in VASP (6 atoms): 1,328 s on 16 vCPUs (AMD EPYC)."]}